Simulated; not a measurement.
{"formula": "C6H7ClCoN2O3", "space_group": "P2_1/c", "property": "electric field gradients and quadrupole couplings", "method": {"name": "r²SCAN+rVV10", "program": "dft", "known_error": "In our tests on 74 crystals, none a known magnet or with a U, 83 quadrupole couplings lay typically 10% from the measured ones, but small ones can be far off, and in four salts with nearly degenerate d orbitals Fe's Mössbauer splittings were mostly 1.6 to 3 times too large."}, "notes": ["The gradients are for atoms at rest. Vzz is the tensor's principal value of largest size. A coupling is the size of eQVzz/h, for the isotope's tabulated quadrupole moment Q (Stone, IAEA, INDC(NDS)-0833, 2021). A site's number counts its element's sites in the structure's order.", "The gradients are those of the magnetic state, whose order, uneven filling of the orbitals or slight distortion can give a site a gradient or an asymmetry that the structure's symmetry forbids. Where it makes a site's atoms differ, the largest is given. An NQR line leaves out the hyperfine field of that order, which would split it.", "Our tests had no ²H, and no ¹⁴N in a molecule. Where water or a CH₃, NH₃ or NH₄ group turns, a measured coupling is an average, and can be far smaller.", "The remaining notes are on the crystal's structure and ground state.", "Without a U, the gap in r²SCAN+rVV10 of a compound with moments on an open d shell can be several times too narrow.", "r²SCAN+rVV10 can choose the wrong magnetic order, or give one to a crystal that really has none."], "caution": "Some of these results are doubtful; see the notes after them.", "values": {"sites": {"Co": {"Vzz_1e21_V_per_m2": -16.0, "asymmetry": 0.53, "isotope": "59Co", "quadrupole_coupling_size_MHz": 162, "highest_NQR_line_MHz": 33.8}, "C1": {"Vzz_1e21_V_per_m2": 3.38, "asymmetry": 0.23}, "C2": {"Vzz_1e21_V_per_m2": 4.43, "asymmetry": 0.07}, "C3": {"Vzz_1e21_V_per_m2": 3.05, "asymmetry": 0.9}, "C4": {"Vzz_1e21_V_per_m2": 2.37, "asymmetry": 0.83}, "C5": {"Vzz_1e21_V_per_m2": 3.15, "asymmetry": 0.8}, "C6": {"Vzz_1e21_V_per_m2": 3.48, "asymmetry": 0.71}, "O1": {"Vzz_1e21_V_per_m2": -16.0, "asymmetry": 0.83, "isotope": "17O", "quadrupole_coupling_size_MHz": 9.89, "highest_NQR_line_MHz": 2.69}, "O2": {"Vzz_1e21_V_per_m2": -10.8, "asymmetry": 0.73, "isotope": "17O", "quadrupole_coupling_size_MHz": 6.67, "highest_NQR_line_MHz": 1.84}, "O3": {"Vzz_1e21_V_per_m2": -12.5, "asymmetry": 0.63, "isotope": "17O", "quadrupole_coupling_size_MHz": 7.71, "highest_NQR_line_MHz": 2.17}, "N1": {"Vzz_1e21_V_per_m2": -7.83, "asymmetry": 0.44, "isotope": "14N", "quadrupole_coupling_size_MHz": 3.87, "highest_NQR_line_MHz": 3.32}, "N2": {"Vzz_1e21_V_per_m2": -7.75, "asymmetry": 0.37, "isotope": "14N", "quadrupole_coupling_size_MHz": 3.83, "highest_NQR_line_MHz": 3.23}, "H1": {"Vzz_1e21_V_per_m2": 3.15, "asymmetry": 0.18, "isotope": "2H", "quadrupole_coupling_size_MHz": 0.218, "highest_NQR_line_MHz": 0.173}, "H2": {"Vzz_1e21_V_per_m2": 2.73, "asymmetry": 0.09, "isotope": "2H", "quadrupole_coupling_size_MHz": 0.188, "highest_NQR_line_MHz": 0.145}, "H3": {"Vzz_1e21_V_per_m2": 2.77, "asymmetry": 0.07, "isotope": "2H", "quadrupole_coupling_size_MHz": 0.192, "highest_NQR_line_MHz": 0.147}, "H4": {"Vzz_1e21_V_per_m2": 2.82, "asymmetry": 0.08, "isotope": "2H", "quadrupole_coupling_size_MHz": 0.195, "highest_NQR_line_MHz": 0.15}, "H5": {"Vzz_1e21_V_per_m2": 2.71, "asymmetry": 0.08, "isotope": "2H", "quadrupole_coupling_size_MHz": 0.187, "highest_NQR_line_MHz": 0.144}, "H6": {"Vzz_1e21_V_per_m2": 2.85, "asymmetry": 0.05, "isotope": "2H", "quadrupole_coupling_size_MHz": 0.197, "highest_NQR_line_MHz": 0.15}, "H7": {"Vzz_1e21_V_per_m2": 2.8, "asymmetry": 0.07, "isotope": "2H", "quadrupole_coupling_size_MHz": 0.193, "highest_NQR_line_MHz": 0.148}, "Cl": {"Vzz_1e21_V_per_m2": 7.52, "asymmetry": 0.14, "Vzz_axis": "at 48° to the line to its nearest atom, an H", "isotope": "35Cl", "quadrupole_coupling_size_MHz": 14.9, "highest_NQR_line_MHz": 7.45}}}, "structure": {"cell": {"a": 7.282, "b": 9.943, "c": 12.873, "beta": 120.11}, "sites": [["Co", "4e", 0.1529, 0.2015, 0.2673], ["C", "4e", 0.1574, 0.5943, 0.7942], ["C", "4e", 0.1652, 0.6184, 0.1418], ["C", "4e", 0.2457, 0.6058, 0.4749], ["C", "4e", 0.2678, 0.6977, 0.8902], ["C", "4e", 0.4412, 0.6334, 0.5757], ["C", "4e", 0.468, 0.6747, 0.9877], ["O", "4e", 0.0529, 0.1353, 0.392], ["O", "4e", 0.0376, 0.115, 0.7775], ["O", "4e", 0.2628, 0.0055, 0.2949], ["N", "4e", 0.1567, 0.6919, 0.3827], ["N", "4e", 0.4467, 0.2434, 0.9177], ["H", "4e", 0.123, 0.1849, 0.4689], ["H", "4e", 0.1761, 0.5813, 0.0651], ["H", "4e", 0.1594, 0.5147, 0.4688], ["H", "4e", 0.2319, 0.5432, 0.2125], ["H", "4e", 0.2544, 0.7121, 0.1749], ["H", "4e", 0.4417, 0.0878, 0.5102], ["H", "4e", 0.4939, 0.0673, 0.847], ["Cl", "4e", 0.286, 0.2359, 0.1363]], "relaxed_in": "r²SCAN+rVV10", "starting_structure": "a measured one from the Crystallography Open Database"}, "ground_state": {"method": "r²SCAN+rVV10", "program": "dft", "energy_above_hull_meV_per_atom": 227, "magnetic_order": "antiferromagnetic"}, "notes_on_the_results": {"notes": ["Among the atoms of Cl, Vzz lies along 2 different directions.", "By Löwdin's projections, Cl's p orbital along the axis of Vzz holds 1.79 electrons, and the two across it 1.93 each on average. These counts move charge from anions to cations, so they compare only between sites with like neighbours, and to about 0.03 electron. In our tests an imbalance of under 0.2 electron followed the gradient poorly.", "Where the asymmetry is near 1, Vzz's sign and axis say little.", "The remaining notes are on the crystal's structure and ground state.", "Its volume ends 7% smaller than in the measured structure from which it began. The calculation leaves out thermal and zero-point expansion."]}, "run_times": {"this_property": ["r²SCAN+rVV10 single point with electric field gradients (160 atoms, 30 k-points, spin-polarised): 6.9 min on 16 vCPUs (AMD EPYC).", "r²SCAN+rVV10 single point (160 atoms, 30 k-points, spin-polarised): 7.1 min on 16 vCPUs (AMD EPYC).", "Together these used 3.7 vCPU-hours."]}}